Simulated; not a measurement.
{"material": "Rh(001) on Zr-ended SrZrO₃(101) (orthorhombic perovskite structure)", "family": "metal films on oxides and halides", "design": {"metal": "Rh(001)", "substrate": "SrZrO3(101):Zr"}, "interface": "Rh(001) on Zr-ended SrZrO₃(101) (orthorhombic perovskite structure)", "metal_structure": "fcc", "model": "A clean film on a clean face, at 0 K. It is strained to a common cell with at least six of its atoms to a layer, and never to a smaller one or a multiple of that, even where the two lattices match, so it usually meets the face at many different sites. The work of adhesion is the work to part them, or twice the metal's surface energy if that is less. The contact angle follows from it by the Young–Dupré equation.", "method": "r²SCAN+rVV10 with PAW at 450 eV, in the DFT code. The learned potential PET-MAD searched for the face's reconstruction and the film's placing, and DFT relaxed the lowest that it found, with the ceramic's lower half held and the film's outer layers rigid. There is no dipole correction. Each material's crystal and surface energy, and an insulator's band edges, were calculated once beforehand, and aren't among this design's timed runs.", "check_against_measurements": {"summary": "The work of adhesion was compared with published wetting, mostly read at second hand (Harding 1970, Ogino 1973, Li 1992, Gladkikh 2015, and others). Nearly all is of liquid drops, whose works were divided by 0.78, the median ratio of the liquids' measured tensions to the calculated surface energies. On 46 pairs, changes were 0.73 J/m² off, against 0.84 for predicting none, but changes of substrate alone were no better than predicting none, and Fe, Co and Ni on silica came out about 1 J/m² too low. So the least change is supported only for a change of metal. A single contact angle, fitted to all pairs, does better, at 0.60. Pairs that reacted in the laboratory were left out, though some are allowed here, such as Ti on MgO. The angle was not scored, and the height and the barrier are unchecked. Three pairs that were found later, on Y₂O₃ and BaTiO₃, were missed by 0.4 to 0.6 J/m², and leave those figures nearly as they are. Only 16 of the listed crystals were compared, so the rest are unchecked, as are films of Sb, Bi and compounds.", "properties": {"work of adhesion": {"bar": "missed, with an error in a change of 0.73 J/m² where at most 0.45 was allowed, and 73% of signs right where 80% were needed", "least_change_taken_as_resolved": "0.8 J/m²"}}, "failed": {"a work of adhesion's change between two substrates": "an error in a change of 0.68 J/m², against a bar of 0.45 and 0.60 for predicting no change"}}, "warnings": ["This face's ending names its highest atoms, or an ionic crystal's highest cation, which needn't make up its whole outer plane."], "work_of_adhesion_J_per_m2": 1.81, "work_to_part_J_per_m2": 1.81, "work_to_part_before_sides_relax_J_per_m2": 2.34, "work_to_part_by_PET_MAD_J_per_m2": 1.21, "given_back_as_sides_relax_J_per_m2": {"film": 0.12, "ceramic": 0.41}, "contact_angle_degrees": 114, "metal_surface_energy_J_per_m2": 3.08, "ceramic_surface_energy_mean_of_both_faces_J_per_m2": 1.44, "first_layer_above_highest_ceramic_atom_angstrom": 2.03, "first_layer_to_nearest_ceramic_atom": {"Rh–Sr": {"least_angstrom": 4.24, "mean_angstrom": 4.67, "film_atoms": 9, "film_atoms_near_the_least": 3, "near_means_within_angstrom": 0.35}, "Rh–O": {"least_angstrom": 2.06, "mean_angstrom": 2.63, "film_atoms": 9, "film_atoms_near_the_least": 4, "near_means_within_angstrom": 0.35}, "Rh–Zr": {"least_angstrom": 2.7, "mean_angstrom": 3.0, "film_atoms": 9, "film_atoms_near_the_least": 6, "near_means_within_angstrom": 0.35}}, "in_the_top_angstrom_of_a_cell_of_the_bare_face": "8 O and 4 Zr", "area_angstrom2": 67.2, "film_principal_strains": [0.0208, 0.0188], "angle_as_laid_between_film_shortest_in_plane_bond_and_face_shortest_repeat_degrees": 0.0, "k_mesh": [3, 3, 1], "electron_barrier_with_HSE06_edges_eV": 2.46, "ceramic_HSE06_gap_on_its_mesh_eV": 5.34, "barrier_range_over_the_middle_atoms_eV": 0.65, "barrier_definition": "The bulk's HSE06 conduction edge, lined up on the electrostatic potential at the slab's middle atoms, less the slab's r²SCAN+rVV10 Fermi level. The range is the span of those atoms' line-ups. That span is between single sites of a thin, relaxed slab, and isn't the mean's error. In 173 test designs the innermost atoms alone moved the mean by at most about 0.25 eV.", "bulk_HSE06_and_r2SCAN_edges_seconds_on_16_CPUs": 61, "crystals": ["SrZrO₃ is indexed in Pnma, with a = 5.824 Å, b = 8.187 Å, c = 5.776 Å, as DFT relaxed it. It started from the Crystallography Open Database's entry 1528398, which PET-MAD relaxed first."], "structure_relaxed_by_PET_MAD": {"cell_angstrom": [[0.0, 8.187, 0.0], [-8.203, 0.0, 0.0], [0.0, 0.0, 25.129]], "elements": ["Sr", "Sr", "O", "O", "O", "O", "Sr", "Sr", "O", "O", "O", "O", "Zr", "Zr", "Zr", "Zr", "O", "O", "O", "O", "Sr", "Sr", "O", "O", "O", "O", "Sr", "Sr", "O", "O", "O", "O", "Zr", "Zr", "Zr", "Zr", "O", "O", "O", "O", "Rh", "Rh", "Rh", "Rh", "Rh", "Rh", "Rh", "Rh", "Rh", "Rh", "Rh", "Rh", "Rh", "Rh", "Rh", "Rh", "Rh", "Rh", "Rh", "Rh", "Rh", "Rh", "Rh", "Rh", "Rh", "Rh", "Rh", "Rh", "Rh", "Rh", "Rh", "Rh", "Rh", "Rh", "Rh", "Rh"], "positions_angstrom": [[-2.002, 6.142, 5.512], [-6.499, 6.141, 5.531], [-3.818, 3.743, 5.502], [-3.817, 0.35, 5.502], [-0.202, 4.5, 5.5], [-0.201, 7.784, 5.501], [-5.771, 2.047, 5.718], [-1.976, 2.047, 5.717], [-7.9, 2.047, 7.051], [-6.089, 4.44, 7.231], [-6.089, 7.843, 7.231], [-3.619, 6.141, 7.321], [-8.147, 0.014, 7.489], [-8.147, 4.08, 7.488], [-4.026, 8.182, 7.489], [-4.026, 4.1, 7.489], [-4.418, 2.047, 7.766], [-1.981, 3.769, 7.832], [-1.981, 0.325, 7.832], [-0.16, 6.141, 7.92], [-6.184, 6.151, 9.418], [-2.094, 6.138, 9.541], [-7.759, 3.755, 9.594], [-7.802, 0.398, 9.599], [-4.377, 4.406, 9.625], [-4.34, 7.817, 9.614], [-1.789, 2.042, 9.721], [-5.954, 2.043, 9.801], [-3.844, 2.011, 11.139], [-1.936, 4.199, 11.081], [-1.94, 8.066, 11.088], [-7.959, 6.156, 11.141], [-3.923, 8.195, 11.61], [-8.153, -0.048, 11.609], [-8.128, 4.159, 11.585], [-3.922, 4.039, 11.592], [-0.266, 2.096, 11.942], [-6.045, 3.74, 11.975], [-6.049, 0.183, 11.879], [-3.918, 6.089, 12.018], [-8.839, 10.933, 13.925], [-6.026, 11.162, 13.932], [-11.53, 11.073, 14.116], [-8.856, 8.294, 14.221], [-6.072, 8.377, 13.936], [-11.515, 8.394, 14.241], [-8.815, 13.797, 14.085], [-6.13, 13.843, 14.078], [-11.542, 13.9, 13.981], [-10.172, 12.442, 15.812], [-7.463, 12.434, 15.846], [-4.711, 12.473, 15.852], [-10.16, 9.757, 15.951], [-7.416, 9.742, 15.84], [-4.78, 9.767, 15.854], [-10.21, 6.941, 15.934], [-7.424, 6.983, 15.883], [-4.752, 7.005, 15.88], [-8.82, 11.087, 17.735], [-6.086, 11.087, 17.735], [-11.555, 11.087, 17.735], [-8.82, 8.358, 17.735], [-6.086, 8.358, 17.735], [-11.555, 8.358, 17.735], [-8.82, 13.816, 17.735], [-6.086, 13.816, 17.735], [-11.555, 13.816, 17.735], [-10.188, 12.452, 19.629], [-7.453, 12.452, 19.629], [-4.719, 12.452, 19.629], [-10.188, 9.722, 19.629], [-7.453, 9.722, 19.629], [-4.719, 9.722, 19.629], [-10.188, 6.993, 19.629], [-7.453, 6.993, 19.629], [-4.719, 6.993, 19.629]]}, "structure_relaxed_by_DFT": {"cell_angstrom": [[0.0, 8.187, 0.0], [-8.203, 0.0, 0.0], [0.0, 0.0, 25.129]], "elements": ["Sr", "Sr", "O", "O", "O", "O", "Sr", "Sr", "O", "O", "O", "O", "Zr", "Zr", "Zr", "Zr", "O", "O", "O", "O", "Sr", "Sr", "O", "O", "O", "O", "Sr", "Sr", "O", "O", "O", "O", "Zr", "Zr", "Zr", "Zr", "O", "O", "O", "O", "Rh", "Rh", "Rh", "Rh", "Rh", "Rh", "Rh", "Rh", "Rh", "Rh", "Rh", "Rh", "Rh", "Rh", "Rh", "Rh", "Rh", "Rh", "Rh", "Rh", "Rh", "Rh", "Rh", "Rh", "Rh", "Rh", "Rh", "Rh", "Rh", "Rh", "Rh", "Rh", "Rh", "Rh", "Rh", "Rh"], "positions_angstrom": [[-2.002, 6.142, 5.512], [-6.499, 6.141, 5.531], [-3.818, 3.743, 5.502], [-3.817, 0.35, 5.502], [-0.202, 4.5, 5.5], [-0.201, 7.784, 5.501], [-5.771, 2.047, 5.718], [-1.976, 2.047, 5.717], [-7.9, 2.047, 7.051], [-6.089, 4.44, 7.231], [-6.089, 7.843, 7.231], [-3.619, 6.141, 7.321], [-8.147, 0.014, 7.489], [-8.147, 4.08, 7.488], [-4.026, 8.182, 7.489], [-4.026, 4.1, 7.489], [-4.418, 2.047, 7.766], [-1.981, 3.769, 7.832], [-1.981, 0.325, 7.832], [-0.16, 6.141, 7.92], [-6.193, 6.151, 9.412], [-2.101, 6.147, 9.52], [-7.742, 3.749, 9.589], [-7.801, 0.41, 9.59], [-4.403, 4.412, 9.614], [-4.356, 7.809, 9.605], [-1.794, 2.038, 9.708], [-5.955, 2.038, 9.776], [-3.86, 2.013, 11.131], [-1.947, 4.202, 11.045], [-1.954, 8.071, 11.071], [-7.982, 6.166, 11.129], [-3.934, 8.182, 11.581], [-8.167, -0.031, 11.582], [-8.144, 4.17, 11.552], [-3.926, 4.032, 11.559], [-0.255, 2.102, 11.918], [-6.053, 3.804, 12.002], [-6.059, 0.188, 11.861], [-3.963, 6.086, 11.99], [-8.854, 10.975, 13.9], [-6.036, 11.126, 13.918], [-11.534, 11.085, 14.092], [-8.846, 8.312, 14.193], [-6.072, 8.361, 13.921], [-11.522, 8.387, 14.21], [-8.826, 13.803, 14.055], [-6.128, 13.828, 14.02], [-11.523, 13.891, 13.938], [-10.17, 12.44, 15.798], [-7.458, 12.436, 15.818], [-4.708, 12.47, 15.829], [-10.156, 9.761, 15.917], [-7.415, 9.753, 15.809], [-4.78, 9.755, 15.824], [-10.212, 6.935, 15.898], [-7.402, 6.987, 15.846], [-4.746, 6.99, 15.84], [-8.814, 11.086, 17.701], [-6.08, 11.086, 17.701], [-11.548, 11.086, 17.701], [-8.814, 8.357, 17.701], [-6.08, 8.357, 17.701], [-11.548, 8.357, 17.701], [-8.814, 13.815, 17.701], [-6.08, 13.815, 17.701], [-11.548, 13.815, 17.701], [-10.181, 12.451, 19.595], [-7.447, 12.451, 19.595], [-4.713, 12.451, 19.595], [-10.181, 9.722, 19.595], [-7.447, 9.722, 19.595], [-4.713, 9.722, 19.595], [-10.181, 6.992, 19.595], [-7.447, 6.992, 19.595], [-4.713, 6.992, 19.595]]}, "run_times": ["search of a film's placings with PET-MAD (76 atoms): 85 s on 16 vCPUs (AMD EPYC).", "r²SCAN+rVV10 relaxation of a slab, 5 runs (36 to 76 atoms): 19 to 231 s each on 16 vCPUs (AMD EPYC, Intel Xeon).", "r²SCAN+rVV10 levels of a slab (76 atoms): 36 s on 16 vCPUs (AMD EPYC)."]}